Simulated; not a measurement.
{"formula": "FeRhPt6", "space_group": "P4/mmm", "property": "plasma frequency and Fermi velocity", "method": {"name": "r²SCAN", "program": "The DFT code and BoltzTraP2 26.3.1", "known_error": "In our tests on 28 metals, its plasma frequencies missed the measured ones by 13% in the median and were mostly too high, most of all in the magnets Fe and FeSn, at 1.7 and 2.6 times the measured."}, "notes": ["BoltzTraP2 interpolated the bands from 2795 irreducible k-points. The sums over the Fermi surface are at 300 K, without spin–orbit coupling. The plasma frequency is Drude's, unscreened. All electrons are taken to have one mean free path λ, which isn't calculated. Correlations that make electrons heavier are left out.", "These are the figures of the magnetic order that is given, and can change much with that order.", "The remaining notes are on the crystal's structure and ground state.", "r²SCAN puts the magnetic metals Cr, Fe and Co too low in energy beside many of their compounds, so one that has been made can seem unstable, most of all where that element is among its competing phases.", "The magnetic orders were compared without spin–orbit coupling, which is strong on Rh, and can change which is lowest.", "r²SCAN can give a metal moments that are too large, or that the real one lacks, and can choose the wrong order."], "values": {"plasma_frequency_eV": 5.78, "rms_fermi_velocity_1e5_m_per_s": 4.36, "resistivity_times_mean_free_path_1e-16_ohm_m2": 7.71, "lowest_plasma_frequency_eV": 5.69, "highest_plasma_frequency_eV": 5.83, "resistivity_times_mean_free_path_along_best_axis_1e-16_ohm_m2": 7.57, "resistivity_times_mean_free_path_along_worst_axis_1e-16_ohm_m2": 7.78, "spin_polarisation_of_current_percent": 24}, "structure": {"cell": {"a": 5.529, "c": 3.884}, "sites": [["Fe", "1a", 0, 0, 0], ["Rh", "1c", 0.5, 0.5, 0], ["Pt", "2f", 0, 0.5, 0], ["Pt", "4k", 0.2473, 0.2473, 0.5]], "relaxed_in": "r²SCAN", "starting_structure": "a calculated one from the Alexandria database"}, "ground_state": {"method": "r²SCAN", "program": "dft", "energy_above_hull_meV_per_atom": 32, "magnetic_order": "ferromagnetic"}, "notes_on_the_results": {"notes": ["The plasma frequency is 5.83 eV in the ab plane and 5.69 along c, with a root mean square of 5.78.", "The resistivity times λ is 7.78 × 10⁻¹⁶ Ω m² in the ab plane and 7.57 along c, with a harmonic mean of 7.71.", "The mean plasma frequency is 4.55 eV for the majority spin and 3.56 eV for the minority spin, which add in squares. In these sums the two spins have 0.33 and 0.67 states per eV and atom, with root-mean-square velocities of 6.00 and 3.27 × 10⁵ m/s. With one relaxation time, the current's spin polarisation is 24%, in favour of the majority spin."]}, "run_times": {"this_property": ["r²SCAN single point with band energies, 17 runs (8 atoms, 784 k-points, spin-polarised): from 13 s (bands at 360 k-points) to 43 s (bands at 320 k-points) on 16 vCPUs, summing to 6.6 min.", "BoltzTraP2, band interpolation and Boltzmann transport, 5 runs (8 atoms, 22 bands): from 21 s (180 irreducible k-points) to 86 s (2,795 irreducible k-points) on 4 vCPUs (AMD EPYC), summing to 3.1 min.", "Together these used 2.0 vCPU-hours."]}}